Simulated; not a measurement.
{"formula": "Cs3Rb4KF8", "space_group": "R-3m", "property": "electric field gradients and quadrupole couplings", "method": {"name": "r²SCAN", "program": "dft", "known_error": "In our tests on 74 crystals, 83 quadrupole couplings of various elements lay typically 10% from the measured ones, and within 25% four times in five, though small ones can be far off."}, "notes": ["The gradients are for atoms at rest. Vzz is the tensor's principal value of largest size. A coupling is the size of eQVzz/h, for the isotope's tabulated quadrupole moment Q (Stone, IAEA, INDC(NDS)-0833, 2021). A site's number counts its element's sites in the structure's order.", "The remaining notes are on the crystal's structure and ground state.", "The gap of a halide in r²SCAN is typically 25 to 35% too narrow, by our tests."], "structure": {"cell": {"a": 8.138, "c": 19.907}, "sites": [["Cs", "9d", 0.5, 0, 0.5], ["Rb", "3a", 0, 0, 0], ["Rb", "9e", 0.5, 0, 0], ["K", "3b", 0, 0, 0.5], ["F", "6c", 0, 0, 0.2561], ["F", "18h", 0.1599, 0.8401, 0.5854]], "relaxed_in": "r²SCAN", "starting_structure": "a calculated one from the Alexandria database"}, "values": {"sites": {"Cs": {"Vzz_1e21_V_per_m2": 3.84, "asymmetry": 0.05, "isotope": "133Cs", "quadrupole_coupling_size_MHz": 0.318, "highest_NQR_line_MHz": 0.068}, "Rb1": {"Vzz_1e21_V_per_m2": 1.88, "asymmetry": 0.0, "isotope": "87Rb", "quadrupole_coupling_size_MHz": 6.08, "highest_NQR_line_MHz": 3.04}, "Rb2": {"Vzz_1e21_V_per_m2": -2.29, "asymmetry": 0.06, "isotope": "87Rb", "quadrupole_coupling_size_MHz": 7.4, "highest_NQR_line_MHz": 3.7}, "K": {"Vzz_1e21_V_per_m2": -0.79, "asymmetry": 0.0, "Vzz_axis": "along c", "isotope": "39K", "quadrupole_coupling_size_MHz": 1.15, "highest_NQR_line_MHz": 0.577}, "F1": {"Vzz_1e21_V_per_m2": -0.059, "asymmetry": 0.0}, "F2": {"Vzz_1e21_V_per_m2": 1.28, "asymmetry": 0.05}}}, "ground_state": {"method": "r²SCAN", "program": "dft", "energy_above_hull_meV_per_atom": 17, "magnetic_order": "none"}, "run_times": {"this_property": ["r²SCAN single point with electric field gradients (16 atoms, 5×5×5 k-mesh): 9 s on 4 vCPUs (AMD EPYC)."]}}